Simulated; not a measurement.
{"formula": "CoAl6Si2", "space_group": "P-62m", "property": "surface energy and work function", "of": {"face": "(1 1 -2 0)", "terminations": ["Al, with 2 Al at 1.65 Å beneath it as cut", "Al, with 2 Al at 0.38 Å and CoSi2 at 1.60 Å beneath it as cut"]}, "method": {"name": "r²SCAN on a slab", "program": "dft", "known_error": "In our r²SCAN tests, work functions were 0.2 eV too low on average and up to 0.7 (37 faces of 16 crystals), and five elements' mean surface energies within 21% of measurement; compounds' are untested."}, "notes": ["The surface stress is rough: in our test on one face of a metal, it went from 0.8 to 1.9 N/m with the mesh and the thickness.", "The cut isn't flat, but goes round some atoms.", "The slab's two sides differ, so its energy and stress are their means, and any pair of numbers is in the order of the terminations.", "The slab is bare and stoichiometric. A learned potential (PET-OMat) chose its cut and starting positions, from which r²SCAN relaxed it, with its middle held. A reconstruction may have been missed, and no other thickness was tried.", "The remaining notes are on the crystal's structure and ground state.", "r²SCAN puts the magnetic metals Cr, Fe and Co too low in energy beside many of their compounds, so one that has been made can seem unstable, most of all where that element is among its competing phases."], "values": {"mean_surface_energy_J_per_m2": 1.24, "work_function_eV": [4.75, 3.76], "mean_tensile_surface_stress_averaged_over_directions_N_per_m": 1.0, "outer_atoms_move_out_from_slab_middle_A": [{"Al": -0.08}, {"Al": -0.12}]}, "structure": {"cell": {"a": 6.548, "c": 3.662}, "sites": [["Co", "1a", 0, 0, 0], ["Al", "3f", 0.3744, 0, 0], ["Al", "3g", 0.755, 0, 0.5], ["Si", "2d", "1/3", "2/3", 0.5]], "relaxed_in": "r²SCAN", "starting_structure": "a calculated one from the Alexandria database", "slab": {"atoms": 36, "thickness_A": 13.1, "surface_cell": {"a": 3.66, "b": 11.34, "gamma": 90.0}}}, "ground_state": {"method": "r²SCAN", "program": "dft", "energy_above_hull_meV_per_atom": 73, "magnetic_order": "none"}, "notes_on_the_results": {"notes": ["The cut breaks 28.9 Al–Si (2.52 to 2.76 Å) bonds per nm², besides 19.3 Al–Al (3.09 Å) contacts, for the two new faces together.", "Another cut of this face gives 1.25 J/m², as the mean of its two sides."]}, "run_times": {"this_property": ["The learned potential PET-OMat, first guess at the structure, which DFT may not use (9 atoms): 16 s on 4 vCPUs (AMD EPYC).", "The learned potential PET-OMat, screening and relaxations of candidate slabs, 3 runs (at most 112 atoms): from 43 s (1 face) to 7.6 min (12 faces) on 16 vCPUs, summing to 9.7 min.", "r²SCAN relaxation in a fixed cell, 2 runs (cell with vacuum): 88 s (27 atoms, 60 k-points, 5 steps) and 2.0 min (36 atoms, 40 k-points, 4 steps) on 4 vCPUs.", "r²SCAN relaxation in a fixed cell, 2 runs (cell with vacuum, 5 steps): 26 s (27 atoms, 36 k-points) and 45 s (36 atoms, 40 k-points) on 16 vCPUs (Intel Xeon).", "r²SCAN single point, 5 runs: from 29 s (9 atoms, 1,458 k-points) to 2.1 min (36 atoms, 75 k-points, cell with vacuum) on 4 vCPUs (Intel Xeon), summing to 6.7 min.", "r²SCAN single point, 2 runs (cell with vacuum): 14 s (27 atoms, 81 k-points) and 43 s (36 atoms, 75 k-points) on 16 vCPUs (Intel Xeon).", "Together these used 3.9 vCPU-hours.", "These runs were for 4 cuts of its faces together."]}}